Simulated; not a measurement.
{"formula": "KCrSe2", "space_group": "R-3m", "property": "lattice thermal conductivity", "of": {"temperature_K": 600}, "method": {"name": "the phonons' Boltzmann equation with three-phonon, four-phonon and isotope scattering but none by spins, and wave-like tunnelling between branches, on forces from r²SCAN", "program": "The DFT code, phono3py 4.13 and FourPhonon 1.3, with our own scripts for the force constants", "known_error": "In our test of r²SCAN near 300 K on 44 crystals that are bonded in three dimensions, it lay typically 13% above single crystals' measured values and 50% above polycrystals', and one in ten was off by a factor of 2. None of those was a metal or a magnet, or held hydrogen."}, "notes": ["The crystal is taken as perfectly ordered, and any mixing of its elements on one kind of site, as in a solid solution, would usually lower the conductivity, and greatly if their masses differ widely.", "The conductivity is a mean over directions, for the perfect lattice as it is at 0 K, whether or not that survives to this temperature.", "The force constants were fitted to the forces in 108 randomly displaced supercells, with Born charges found by perturbation theory with PBEsol+U, on the crystal as relaxed in that, with a U of 2.8 eV on Cr.", "The forces are those of the ferromagnetic state that was calculated, at 0 K. Heat that the spins carry is left out, and so is their scattering of phonons. That scattering would lower the lattice's part, above all where the spins are disordered. In our test at 300 K, MnF₂, MnO and MnTe, and NiO and Fe₂O₃ with a U, came out at 0.7 to 1.4 times their measured conductivities, but Cr₂O₃ at 3.4 times.", "The strongest bonds set the cubic forces' share, which says little of a loosely held atom.", "The carriers' medians are weighted by the heat that each mode carries, and that of the free path needn't be the product of the other two. These medians follow whichever modes still carry the heat, so more scattering can raise them.", "Branches are counted from the lowest at each wavevector.", "The phonons' mesh has 3,969 wavevectors, and a listed mode's share of the heat is that of all its equivalent wavevectors together. The modes nearest Γ also stand for the longer waves that the mesh misses, so their shares, and those of the lowest frequencies, depend on the mesh. The four-phonon rates are sampled at random, so the lifetime and share of a mode that is scattered mostly that way can be far off.", "Tunnelling between branches is in the conductivity, and is left out of the shares of the heat and of the medians.", "The heat capacity and the diffusivity too are the vibrations' alone.", "Wavevectors q are in the reciprocal axes of the conventional cell.", "The remaining notes are on the crystal's structure and ground state.", "r²SCAN can choose the wrong magnetic order, or give one to a crystal that really has none."], "caution": "The crystal's structure or ground state is in some doubt; see the notes after the results.", "values": {"conductivity_W_per_m_K": 3.1, "conductivity_by_axis_W_per_m_K": {"a": 3.6, "b": 3.6, "c": 1.9}, "isotopically_pure_conductivity_W_per_m_K": 3.1, "conductivity_in_100_nm_grains_W_per_m_K": 2.7, "conductivity_by_axis_within_one_100_nm_grain_W_per_m_K": {"a": 3.2, "b": 3.2, "c": 1.7}, "frequency_below_which_heat_is_carried_in_100_nm_grains_cm-1": {"50%": 89, "90%": 148}, "percent_of_heat_by_the_lowest_three_branches_in_100_nm_grains": 71, "lattice_thermal_diffusivity_mm2_per_s": 1.8, "isochoric_heat_capacity_MJ_per_m3_K": 1.74, "heat_carriers": {"median_free_path_nm": 7.8, "median_speed_km_per_s": 2.2, "median_lifetime_ps": 3.4, "percent_of_heat_capacity_that_carries_half_the_heat": 6.3}, "frequency_below_which_heat_is_carried_cm-1": {"50%": 85, "90%": 144}, "percent_of_heat_by_frequency_cm-1": {"0 to 20": 6, "20 to 40": 11, "40 to 60": 11, "60 to 80": 17, "80 to 100": 20, "100 to 120": 12, "120 to 140": 11, "140 to 160": 6, "160 to 180": 2, "over 180": 4}, "percent_of_heat_by_branch": {"1": 23, "2": 28, "3": 23, "4": 7, "5": 7, "6": 5, "7 to 12": 7}, "modes_that_carry_the_most_heat": [{"branch": 3, "at": "q = (1/21, 0, 0)", "equivalent_wavevectors": 6, "frequency_cm-1": 23, "speed_km_per_s": 4.9, "lifetime_ps": 20, "percent_of_heat": 2.0}, {"branch": 1, "at": "q = (0, 1/21, 1/3)", "equivalent_wavevectors": 6, "frequency_cm-1": 19, "speed_km_per_s": 2.9, "lifetime_ps": 48, "percent_of_heat": 1.5}, {"branch": 2, "at": "q = (1/21, 0, 0)", "equivalent_wavevectors": 6, "frequency_cm-1": 14, "speed_km_per_s": 3.1, "lifetime_ps": 35, "percent_of_heat": 1.4}, {"branch": 2, "at": "q = (1/21, 0, 1/3)", "equivalent_wavevectors": 6, "frequency_cm-1": 18, "speed_km_per_s": 2.7, "lifetime_ps": 47, "percent_of_heat": 1.4}, {"branch": 3, "at": "q = (0, 0, 1/3)", "equivalent_wavevectors": 2, "frequency_cm-1": 22, "speed_km_per_s": 4.3, "lifetime_ps": 26, "percent_of_heat": 0.8}, {"branch": 1, "at": "q = (1/21, 0, 1/3)", "equivalent_wavevectors": 6, "frequency_cm-1": 15, "speed_km_per_s": 2.2, "lifetime_ps": 39, "percent_of_heat": 0.7}, {"branch": 3, "at": "q = (2/21, 1/21, 0)", "equivalent_wavevectors": 12, "frequency_cm-1": 59, "speed_km_per_s": 4.5, "lifetime_ps": 6.2, "percent_of_heat": 0.7}, {"branch": 3, "at": "q = (1/21, 1/21, 0)", "equivalent_wavevectors": 6, "frequency_cm-1": 39, "speed_km_per_s": 4.6, "lifetime_ps": 8.9, "percent_of_heat": 0.6}], "heat_capacity_weighted_anharmonic_linewidth_percent_of_frequency": 2.4, "cubic_forces_at_classical_thermal_displacements_percent_of_harmonic": 26, "four_phonon_percent_of_heat_carrying_phonons_scattering": 20, "tunnelling_percent_of_conductivity": 5}, "structure": {"cell": {"a": 3.835, "c": 22.163}, "sites": [["K", "3a", 0, 0, 0], ["Cr", "3b", 0, 0, 0.5], ["Se", "6c", 0, 0, 0.2269]], "relaxed_in": "r²SCAN", "starting_structure": "a calculated one from the Alexandria database"}, "ground_state": {"method": "r²SCAN", "program": "dft", "energy_above_hull_meV_per_atom": 0, "magnetic_order": "ferromagnetic", "kind_of_order_is_decided_in_this_method": false}, "notes_on_the_results": {"notes": ["The conductivity would be 34% higher without four-phonon scattering, and 5% lower in the relaxation-time approximation.", "Our own correction for the longest sound waves, which phono3py's mesh samples poorly, gives 4% of the conductivity.", "The grains' walls are taken to scatter every phonon. The conductivity in grains includes 0.17 W/(m K) of tunnelling, which was calculated again with the walls' scattering added to the modes' widths. The values by axis within one grain include tunnelling.", "Tunnelling isn't calculated again for the mean values without four-phonon scattering and with one isotope of each element, but is held at 0.17 W/(m K).", "By the fitted force constants, the lowest optical mode at Γ is 107 cm⁻¹, moving the atoms mostly perpendicular to c, with 84% of its kinetic energy on K; and the lowest mode of the waves that double the cell, at q = (0, 0, 3/2), is 44 cm⁻¹, moving the atoms mostly perpendicular to c, with 73% of its kinetic energy on Se and 27% on Cr. A mode can be low because its atoms are heavy, so these shares needn't show which atom is held most loosely.", "A separate calculation of its harmonic spectrum, by frozen waves, found no imaginary mode at its own wavevectors.", "The remaining notes are on the crystal's structure and ground state.", "The magnetic order is undecided, since the lowest states are too close to rank with confidence.", "The gap depends on the order: in r²SCAN and on the same k-points, another state, with opposed spins and no net moment, has a gap that is 0.13 eV wider.", "Without a U, the gap in r²SCAN of a compound with moments on an open d shell can be several times too narrow."]}, "run_times": {"this_property": ["Drawing of randomly displaced supercells: 1 s on 4 vCPUs (AMD EPYC).", "r²SCAN single point, 90 runs (spin-polarised): from 12 s (24 atoms, 12 k-points) to 1.8 min (32 atoms, 3×3×3 k-mesh) on 16 vCPUs (Intel Xeon), summing to 40 min.", "r²SCAN single point, 22 runs (spin-polarised): from 29 s (20 atoms, 12 k-points) to 62 s (20 atoms, 15 k-points) on 4 vCPUs (Intel Xeon), summing to 14 min.", "PBEsol+U single point, 2 runs (4 atoms, spin-polarised): 5 s (100 k-points) and 9 s (400 k-points) on 4 vCPUs (Intel Xeon).", "PBEsol+U relaxation (4 atoms, 242 k-points, spin-polarised, 5 steps): 12 s on 4 vCPUs (Intel Xeon).", "PBEsol+U single point with band energies, 5 runs (4 atoms, 400 k-points, spin-polarised): from 8 s (bands at 11 k-points) to 16 s (bands at 155 k-points) on 4 vCPUs (Intel Xeon), summing to 56 s.", "PBEsol+U DFPT permittivity and Born charges with their ground state (4 atoms, 256 k-points, further k-points of its own for the field's response, spin-polarised): 41 s on 4 vCPUs (Intel Xeon).", "phono3py and FourPhonon, phonon Boltzmann transport with three-phonon scattering and randomly sampled four-phonon processes, after a fit of force constants to given forces (4 atoms, 3,969 three-phonon q-points): 5.8 min on 16 vCPUs (AMD EPYC).", "Together these used 13 vCPU-hours."]}}